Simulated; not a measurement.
{"film": "amorphous In–Zn oxide (In:Zn = 2:1)", "defect": "one added H", "series": "Added H atoms in amorphous In–Zn oxide (In:Zn = 2:1), from site to site", "method": "Plane-wave PAW DFT in our DFT code, at the one k-point (¼, ¼, ¼) and at the film's own fixed lattice. r²SCAN found the structures, with the middle of a smooth cutoff at 330 eV in the searches and then at 540 eV. HSE06, DD-PBE0 and HISS are single points at those structures, at 510 eV. DD-PBE0 has 1/ε∞ = 0.246 of exact exchange, by the film's calculated ε∞, and HISS is a double range-separated hybrid. An even number of electrons was relaxed without spin, and then tested for a lower magnetic state in r²SCAN, but in the hybrids only at saddles with a narrow gap. \"HSE06, relaxed\" is no single point, but has each structure converged again in HSE06. At each charge DFT relaxed starting structures about the site, and for a full shell that stayed there a learned potential proposed more. The lowest form at the site was taken, which needn't be the lowest in the cell. Where hops were searched, it then settled, step by step, into any lower minimum that it reaches with its electrons kept, either over less than 0.2 eV or, if that minimum is no hop away, by a way no higher than its lowest hop. Values are for the settled form unless they say otherwise. H was searched throughout one sphere, of radius 3.5 Å about an O, so its forms lie at different places. At +1 it's a hydroxyl. At −1 it was searched as H⁻ on metal, and separately as a hydroxyl beside two electrons that metals trap within 4.2 Å of the H, and a level takes the lower of those in each method unless it says otherwise. That second search mostly began by drawing two metals together as the O between them made way. It had no learned potential, hops or settling, so how fast its form arises is unknown, and charge 0 wasn't started from it. A formation energy has the Fermi level at the conduction edge, counts O from ½O₂ and H from ½H₂ at rest, and has Kumagai and Oba's correction for a charge's images. A level (q/q′) is the Fermi level at which those charges tie. Levels are counted from the same method's conduction edge in the perfect cell, with its atoms at rest, so a negative one is in the gap and a positive one in the band. That edge is at Γ, from a 2×2×2 mesh. Electrons that spread over more than a quarter of the atoms are the band's, and give no value. Atoms' shares and charges, lengths and harmonic wavenumbers are r²SCAN's. A free energy adds the ideal gas and three modes for each atom that comes or goes, and no other change in the film's vibrations or edges. To see whether the glass itself had relaxed, each full shell's form was undone, with any missing O put back in the best of up to 25 holes. A form one hop away wasn't, and may include such a gain. It's the end of one of the lowest few hops, and others may end lower. In, Ga and Zn count as bonded to O within 2.65, 2.35 and 2.5 Å, and to H within 2.45, 2.2 and 2.25. A bond to O is broken or made if it passes that by 0.15 Å on both sides. Coordinates are in Å from the O, the vacant site, the H or the middle of two H.", "film's_making": "The film is modelled by 8 cubic, periodic and stoichiometric cells of 168 atoms, with no surface and no hydrogen of their own. A learned potential cooled each from a melt, at 30 K/ps from 1,900 to 700 K, at no pressure. Most compositions were cooled more slowly, but those like this one then tend to crystallise. r²SCAN relaxed the cells to zero pressure, though a cube keeps a shear stress of about 1 GPa, and aged them: it put a vacancy (neutral, and +2) or a proton at each O, or a hydride beside each metal atom, relaxed, undid that and relaxed again, and kept any form that was over 0.04 eV lower with no O–O or metal–metal bond. A wider search can still find lower ones. A sputtered or ALD film isn't made so, and its structure may differ.", "known_errors": "At 34 sites r²SCAN's search was repeated with twice the effort and another seed. Of their 60 forms, 49 kept their energy within 0.05 eV. Seven came out lower, by up to 0.4 eV (about 30% of r²SCAN's gap), and four higher, by up to 0.75. Forms in five compositions were relaxed again in cells eight times as large, in r²SCAN at the lower cutoff and with no new search. Some bare vacancies then gave their electrons to the band, and fell by 0.4 to 1.5 eV (30% of r²SCAN's gap or more), so the small cell can hold forms that a film wouldn't. They were all three neutral ones whose filled level lay within 0.3 eV of the conduction edge, three of 13 from there to 0.7, and seven of nine at +1 within 0.6, but none of 13 deeper forms. With electrons kept at the defect, 39 levels moved by 0.05 eV (root mean square; 4% of that gap), and 81 formation energies by 0.06, but 20 others, in which more than five atoms move over 0.5 Å, by 0.18 (15%). At the same structures, 16 r²SCAN levels differed in VASP by 0.04 eV, and 40 formation energies by 0.07 (root mean squares; 3 and 5% of the gap). From each method's conduction edge, 29 levels lay on average 0.57 eV higher in r²SCAN than in the RPA with G₀W₀'s edge, and 0.40 higher in HSE06 (19 and 14% of G₀W₀'s gap). DD-PBE0's and HISS's differed from the RPA's by 2 and 5% of it (root mean squares), though their gaps are 17% wider. Those tests were made before the hydroxyl was searched at −1. With about twice the starts its energy stayed within 0.05 eV at 17 of 24 sites, fell at six, by up to 0.3 eV (about 25% of r²SCAN's gap), and rose at one, by 0.4. A site then also starts from the whole cell's other minima, which lowered about one in eight, by a median of 0.3 eV and up to 1.2. Others may be missed by as much. In cells eight times as large, 20 forms with two electrons trapped beside one H were relaxed again too. Five of the nine whose filled level lay over r²SCAN's conduction edge or within 0.3 eV of it gave them to the band, but none of 11 deeper ones. With their electrons kept, their levels moved by 0.05 eV (root mean square; 3% of r²SCAN's gap). With the hydroxyl, 13 r²SCAN levels differed in VASP by 0.02 eV (2% of the gap), and 11 lay on average 0.57 eV over the RPA's, HSE06's 0.36 over, DD-PBE0's 0.04 under and HISS's 0.06 over (19, 12, 1 and 2% of G₀W₀'s gap). The correction for images puts its whole charge at the H, which by a model of two point charges lowers its level by about 0.02 eV.", "lab_check": "We found no measured thermodynamic level or formation energy of this defect in an amorphous film, so those and their trends with composition are unchecked. r²SCAN and HSE06 make H a shallow donor in crystalline ZnO, In₂O₃ and β-Ga₂O₃, as H or muonium is observed to be, while DD-PBE0 and HISS put its (+1/−1) level 0.3 eV under β-Ga₂O₃'s conduction edge. In dense amorphous InGaZnO₄ each method makes the lowest H⁺ stabler than the lowest H⁻ up to the conduction edge, in all eight cells, and in HSE06 no neutral atom was stable at any of 58 sites, as measured carriers and muons imply. A hydroxyl beside two trapped electrons, which was searched after that check, is stabler than the cell's lowest H⁺ at the edge in one of them in DD-PBE0 and HISS, and in none in r²SCAN or HSE06. With no bar set, H⁻'s filled level there (at the 50 or so sites where it stood out from the valence band) was on average 27% shallower in HSE06 than a measured state that grows with H but may be OH's, and 3 to 6% deeper in HISS and DD-PBE0. Five of hydrogen's harmonic wavenumbers in crystalline ZnO and In₂O₃ were 5.3% from measured ones in r²SCAN (root mean square, with the stretches' anharmonicity taken out), which just misses our bar of 5%. HSE06's gap of amorphous InGaZnO₄ is 21% under measured ones, and DD-PBE0's and HISS's are 8 to 9% over.", "cell": {"atoms": "In48 Zn24 O96", "side_Å": 13.03, "film's_density_g/cm³": 6.48}, "site": "cell 3, site 109, an O that was chosen at random, apart from its cell's others", "cell's_gap_eV": {"r²SCAN": 0.89, "HSE06": 1.87, "DD-PBE0": 2.52, "HISS": 2.75, "HSE06, relaxed": 1.94}, "calculated_static_permittivity_in_the_correction": 14.2, "charges": [{"charge": "+1", "starting_structures": "55, of which 14 went to another place or bonding", "hydrogen_is": "a hydroxyl", "hydrogen": [{"nearest_O_Å": 0.971, "next_O_Å": 2.13, "between_those_O_Å": 3.0, "nearest_O's_metals": "In at 2.25 Å (5 O), In at 2.29 Å (6 O), In at 2.32 Å (6 O)", "Bader_charge_e": 0.58}], "from_the_chosen_site_Å": 3.28, "film's_change": {"furthest_move": "In by 0.24 Å"}, "atoms_within_3.5_Å_xyz": "H 0.00 0.00 0.00; O -0.46 -0.44 0.74; O 1.26 -0.22 -1.71; O 0.64 2.18 0.16; Zn -0.60 0.13 -2.34; In 1.37 -0.71 2.15; Zn -1.26 2.41 -0.47; In -2.24 -1.76 0.18; In 2.47 1.38 -0.50; In -1.66 0.71 2.25; O 2.13 -1.99 0.67; O -2.04 -1.21 -1.94; O 0.22 0.93 3.11; O -1.86 1.63 -2.12; O 2.74 0.91 1.66; In 1.67 -2.31 -1.93", "H's_wavenumbers_cm⁻¹": [3618, 961, 533], "formation_energy_eV": {"r²SCAN": -1.64, "HSE06": -1.52, "DD-PBE0": -1.24, "HISS": -1.27, "HSE06, relaxed": -1.49}, "of_which_the_images'_correction_in_r²SCAN_eV": 0.11}, {"charge": "0", "searched_without": "any start from the hydroxyl beside trapped electrons, which with one electron may be a form too, and the lowest", "starting_structures": "2, of which 1 trapped their charge elsewhere in the film and 1 gave electrons to the conduction band", "no_form": "r²SCAN found none here, and the hybrids weren't tried."}, {"charge": "−1", "searched_as": "H⁻ on metal", "starting_structures": "45, of which 7 went to another place or bonding and 14 gave electrons to the conduction band", "hydrogen_is": "H on metal", "hydrogen": [{"nearest_O_Å": 2.621, "its_metals": "In at 1.81 Å (5 O), In at 1.91 Å (4 O)", "Bader_charge_e": -0.43}], "from_the_chosen_site_Å": 2.4, "film's_change": {"furthest_move": "O by 1.30 Å", "move_over_0.5_Å": "4 O and 1 Zn", "bonds_broken": "4 In–O and 1 Zn–O", "bonds_made": "3 In–O and 2 Zn–O"}, "atoms_within_3.5_Å_xyz": "H 0.00 0.00 0.00; In -1.29 1.11 0.64; In 0.45 -0.17 -1.85; O 2.35 0.26 -1.12; O -0.52 -2.02 -1.60; O -2.42 -0.69 1.27; O -0.32 0.25 2.90; O -0.29 2.94 0.07; O -2.64 0.97 -1.06; In -2.17 -2.06 -0.28; O 2.32 -1.37 1.68; O -0.24 1.59 -2.76; In 3.27 0.36 0.87; O 2.10 1.77 2.02", "H's_wavenumbers_cm⁻¹": [1630, 924, 627], "highest_filled_Kohn–Sham_level_with_over_8%_on_H,_where_near_or_over_the_valence_edge_eV": {"HISS": -2.8}, "formation_energy_eV": {"r²SCAN": 1.11, "HSE06": 0.87, "DD-PBE0": 0.58, "HISS": 0.35, "HSE06, relaxed": 0.82}, "of_which_the_images'_correction_in_r²SCAN_eV": 0.05, "a_lower_form_one_hop_away": {"hop": "from H on metal to a hydroxyl", "barrier_in_r²SCAN_eV": 1.11, "formation_energy_eV": {"r²SCAN": 0.59, "HSE06": 0.26, "DD-PBE0": -0.02, "HISS": -0.12, "HSE06, relaxed": 0.19}}, "to_add_for_a_free_energy_eV": {"for its H, against 0.05 bar of H₂": {"100 °C": 0.31}}}, {"charge": "−1", "searched_as": "a hydroxyl beside two trapped electrons", "starting_structures": "99, of which 77 gave electrons to the conduction band, 3 went to another place or bonding and 1 trapped their charge elsewhere in the film", "hydrogen_is": "a hydroxyl", "hydrogen": [{"nearest_O_Å": 0.983, "next_O_Å": 1.78, "between_those_O_Å": 2.71, "nearest_O's_metals": "In at 2.27 Å (6 O), In at 2.31 Å (4 O), In at 2.32 Å (6 O)", "Bader_charge_e": 0.59}], "trapped_electrons": {"of_the_highest_filled_level": "In with 4 O has 17% (and gains 0.50 e), In with 5 O has 15% (and gains 0.45 e)", "closest_of_those_metals": "In–In at 2.83 Å, against 3.44 in the perfect film"}, "from_the_chosen_site_Å": 2.75, "film's_change": {"furthest_move": "O by 1.31 Å", "move_over_0.5_Å": "4 O and 1 In", "bonds_broken": "4 In–O and 1 Zn–O", "bonds_made": "3 In–O and 2 Zn–O"}, "atoms_within_3.5_Å_xyz": "H 0.00 0.00 0.00; O -0.36 -0.76 0.51; O 0.75 1.59 -0.26; Zn -1.22 1.89 -0.75; In 1.59 -1.15 1.72; In -1.44 0.26 2.27; Zn -0.42 -0.33 -2.71; O 1.46 -0.76 -2.25; O 0.58 0.54 2.70; In 2.57 0.82 -1.00; In -2.06 -2.09 -0.17; O -2.05 1.91 1.00; O -1.69 1.13 -2.45; O 2.99 0.42 1.16; In 1.73 2.15 1.70; O 2.27 -2.44 0.20; O -1.87 -1.66 -2.33; O -3.46 -0.48 -0.17", "H's_wavenumbers_cm⁻¹": [3342, 1041, 812], "trapped_electrons'_Kohn–Sham_level_eV": {"r²SCAN": 0.15, "HSE06": -0.27, "DD-PBE0": -0.87, "HISS": -0.66, "HSE06, relaxed": -0.47}, "formation_energy_eV": {"r²SCAN": 0.13, "HSE06": -0.16, "DD-PBE0": -0.44, "HISS": -0.55, "HSE06, relaxed": -0.23}, "to_add_for_a_free_energy_eV": {"for its H, against 0.05 bar of H₂": {"100 °C": 0.44}}, "relaxed_at_+1,_in_r²SCAN_at_the_lower_cutoff": {"over_the_form_given_at_+1_eV": 0.72, "film's_furthest_atom_from_its_first_place_Å": 0.95}}], "level_(+1/−1)_from_the_conduction_edge_eV": {"r²SCAN": 0.88, "HSE06": 0.68, "DD-PBE0": 0.4, "HISS": 0.36, "HSE06, relaxed": 0.63}, "that_level_with_each_form_at_−1_eV": {"searched as H⁻ on metal": {"r²SCAN": 1.38, "HSE06": 1.19, "DD-PBE0": 0.91, "HISS": 0.81, "HSE06, relaxed": 1.16}, "searched as a hydroxyl beside two trapped electrons": {"r²SCAN": 0.88, "HSE06": 0.68, "DD-PBE0": 0.4, "HISS": 0.36, "HSE06, relaxed": 0.63}}, "that_level_with_the_lower_forms_one_hop_away_eV": {"r²SCAN": 0.88, "HSE06": 0.68, "DD-PBE0": 0.4, "HISS": 0.36, "HSE06, relaxed": 0.63}, "stable_charge_at_the_conduction_edge,_before_any_hop": {"r²SCAN": "+1", "HSE06": "+1", "DD-PBE0": "+1", "HISS": "+1", "HSE06, relaxed": "+1"}, "those_methods_agree_on_it": true, "notes": ["In the first form at −1, the film doesn't go back once the defect is undone, but in r²SCAN stays 0.50 eV over where it began.", "In the second form at −1, in r²SCAN and HSE06, the highest filled level lies over the conduction edge or within 0.3 eV of it, so in a larger cell the band may take its electrons.", "In the second form at −1, the film doesn't go back once the defect is undone, but in r²SCAN stays 0.50 eV over where it began."], "note_on_the_runs": "A run of rough relaxations has up to four, with the time of all and the steps of the longest.", "run_times": ["rough r²SCAN relaxations of a search, in our DFT code, 54 runs (168 to 169 atoms): 55 to 3,545 s each on 4 vCPUs (AMD EPYC, Intel Xeon).", "relaxations with a learned potential, and not DFT, 2 runs (169 atoms): 6 to 7 s each on one shared H100.", "rough r²SCAN relaxations of a search, in our DFT code, 4 runs (168 to 169 atoms): 37 to 245 s each on 8 vCPUs (AMD EPYC).", "r²SCAN relaxation and single point, in our DFT code, 6 runs (168 to 169 atoms): 150 to 217 s each on 8 vCPUs (AMD EPYC).", "single points in HSE06, DD-PBE0, HISS, with the search for lower states, in our DFT code, 3 runs (168 to 169 atoms): 38 to 47 s each on one H200.", "HSE06 relaxation and single point, in our DFT code, 3 runs (168 to 169 atoms): 22 to 25 s each on one H200.", "r²SCAN force constants by finite differences, in our DFT code, 3 runs (169 atoms): 211 to 474 s each on 8 vCPUs (AMD EPYC).", "the molecule H₂ in each method, in our DFT code (2 atoms): 141 s on 8 vCPUs (AMD EPYC).", "single points in HSE06, DD-PBE0, HISS, with the search for lower states, in our DFT code (169 atoms): 52 s on one H100.", "HSE06 relaxation and single point, in our DFT code (169 atoms): 582 s on 16 vCPUs (AMD EPYC).", "single points in r²SCAN, HSE06, DD-PBE0, HISS, with the search for lower states, in our DFT code (168 atoms): 136 s on one H200.", "single points in HSE06, with the search for lower states, in our DFT code (168 atoms): 44 s on one H200."]}